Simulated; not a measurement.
{"material": "amorphous SiO₂/largely crystalline HfO₂ with an oxide layer of 75% P and 25% Sr", "family": "dipole layers between amorphous silica and largely crystalline hafnia", "design": {"dopant": "Sr", "codopant": "P", "share": 75}, "added_cations_1e14_per_cm2": {"P": 5.44, "Sr": 1.81}, "method": "Learned potentials made this structure. NEP89 quenched the two films, and PET-MAD relaxed them, and then, with every mass set to 25 u, melted the middle of the stack at 5000 K, held it at 3200 K for 4.5 ps, cooled it to 1400 K in 9 ps and then to 100 K, and relaxed it. r²SCAN at 500 eV (PAW, Γ point, dipole correction) then relaxed it for up to 12 steps, towards 0.12 eV/Å. Atoms tagged 0 stayed where the potentials put them, and those tagged 2 moved as one body. The undoped stacks' and crystalline oxides' values were calculated beforehand in the DFT code, with the same PAW files. A threshold shift is the vacuum step of a blank, which is the same stack with a layer of HfO₂, less this stack's. In trials with P alone, no chain of bonds joined the silica to the hafnia in 3 of 16 cells. The shift of such a cell is that of two separate faces with the oxide between them, and not of a bonded gate stack.", "check_against_measurements": "This method missed its check: for six elements, differences between mean shifts were 0.32 V off, where 0.25 was allowed and predicting no change gives 0.44. That supports a large change's direction, and not its size. The other quantities are unchecked. No measured shift was compared for P. Measured with Sr alone, in other stacks: the most negative of five caps of unknown dose (Kirsch et al., Applied Physics Letters, 2008), whose shifts were 0.25 to 0.6 V in size (Sivasubramani et al., VLSI Symposium 2007).", "limits": "There is no silicon channel, gate metal or fixed charge, and the layer was put at the interface by hand. The potentials have no explicit long-range electrostatics. PET-MAD's energies favour large dipoles more than r²SCAN's do, so it probably exaggerates differences between layers. The slab's free faces can set its gap. The melt's height is fixed by an assumed volume for each oxide, which the added thickness mostly repeats.", "note": "This is one small glass. Its step scatters from glass to glass by 0.6 to 1.2 V, depending on the layer, so only the mean of many is a prediction. A state's shares are as the DFT code divides it among the atoms, and another division would give other shares.", "zero_of_the_shifts": "The blank only adds HfO₂ to HfO₂, which should shift nothing, yet its vacuum step lies 0.26 ± 0.05 V from that of the stack with no layer, for an unknown cause. So the zero of these shifts is unsure by about that much, and those from the blank were mostly more negative than the measured ones.", "threshold_shift_of_all_cells_V": {"mean": -0.526, "standard_error": 0.096, "cells": 126, "mean_from_the_stack_with_no_layer": -0.262}, "r2SCAN": {"vacuum_step_hafnia_less_silica_eV": -0.797, "slab_gap_eV": 3.701, "highest_filled_state_shares": {"Si": 0.0, "O": 0.92, "Hf": 0.07, "Sr": 0.01, "P": 0.0}, "lowest_empty_state_shares": {"Si": 0.0, "O": 0.4, "Hf": 0.6, "Sr": 0.0, "P": 0.0}, "threshold_shift_V": -0.829, "largest_force_left_eV_per_angstrom": 0.095, "dopants": {"P": {"effective_coordination_number": 3.77, "oxygen_bond_angstrom": 1.535, "share_of_its_oxygens_on_Si": 0.23, "share_of_its_oxygens_on_Hf": 0.36}, "Sr": {"effective_coordination_number": 4.33, "oxygen_bond_angstrom": 2.506, "share_of_its_oxygens_on_Si": 0.1, "share_of_its_oxygens_on_Hf": 0.3}}, "Si_O_Si_bridges": 45, "oxygens_on_one_Si": 6, "O_O_bonds": 0}, "structure_from_the_learned_potentials": {"cell_angstrom": [10.5, 10.5, 30.0], "elements": "Si Si O O Si O O Si O Si Si Si O O O O Si Si O O O O Si O O O O O Si O Si O O O O O Si O Si O Si O O O O O O O O O Si O Si Si Si Si O Si O O O O O Si Si O O O O O O Si O O O O O O Hf O O O O O Hf O O Hf O Hf O O Hf O O O Hf Hf O Hf Hf O O Hf O O O O Hf Hf O Hf Hf Hf O O O O Hf O O O O O O O Hf O Hf Hf O O Hf O O O O Hf Hf Hf O Hf O O O O O Sr O O O O O P O O O P O O P P P O P O O O Sr", "tags": "1001111011100101110100101010010110101001110001111110100011100001001110101122122121122222211111211212222112122221212111122211111121222121212111221111111111111111111111111", "positions_angstrom": [[8.763, 7.486, 13.744], [10.06, 7.42, 6.223], [2.42, 7.739, 7.361], [3.733, 7.851, 9.575], [0.354, 2.086, 12.99], [0.264, 3.238, 9.298], [4.208, 3.239, 11.943], [6.4, 3.985, 6.769], [6.374, 0.401, 10.834], [3.208, 1.895, 11.798], [10.34, 5.044, 13.432], [7.18, 6.887, 5.917], [9.618, 8.591, 7.275], [4.165, 0.674, 12.266], [2.889, 2.609, 8.286], [1.061, 9.595, 9.882], [9.568, 2.485, 10.146], [7.553, 4.646, 9.593], [6.654, 5.325, 5.827], [9.91, 5.195, 11.842], [2.307, 5.9, 5.566], [6.117, 7.909, 5.186], [4.708, 4.606, 11.152], [0.992, 3.598, 6.76], [3.788, 4.414, 9.898], [8.722, 7.001, 5.357], [0.054, 7.375, 10.536], [6.251, 1.048, 8.333], [8.091, 9.01, 7.64], [2.807, 9.66, 19.07], [3.432, 8.661, 8.212], [2.491, 1.285, 10.419], [1.968, 2.148, 12.82], [0.709, 1.144, 8.207], [8.404, 3.548, 10.379], [4.889, 4.062, 7.339], [9.313, 6.483, 11.067], [2.571, 5.163, 8.04], [4.986, 8.916, 5.811], [6.197, 4.649, 10.512], [1.781, 0.363, 9.228], [1.258, 5.6, 13.756], [0.806, 8.001, 5.319], [0.138, 6.085, 6.984], [6.625, 2.439, 6.188], [5.168, 9.797, 18.848], [8.684, 1.256, 9.525], [8.544, 7.472, 12.133], [9.116, 5.968, 14.137], [8.336, 6.055, 9.843], [3.868, 7.593, 11.163], [2.778, 10.134, 8.204], [1.008, 8.537, 11.074], [1.266, 2.675, 8.094], [3.678, 4.028, 8.406], [6.469, 0.862, 6.708], [4.352, 6.116, 11.687], [5.411, 10.212, 11.937], [5.719, 9.434, 15.545], [7.447, 4.266, 7.969], [7.717, 10.283, 6.652], [4.834, 8.659, 7.417], [3.55, 8.438, 5.124], [7.269, 0.463, 9.49], [1.484, 5.181, 6.814], [7.299, 7.582, 7.402], [10.174, 1.919, 11.538], [7.737, 9.445, 9.146], [1.705, 9.39, 14.461], [5.354, 0.035, 5.784], [4.934, 8.704, 11.652], [2.321, 7.546, 5.747], [2.578, 7.96, 21.132], [2.618, 2.618, 19.32], [3.681, 4.374, 24.824], [6.126, 7.868, 24.872], [7.912, 2.753, 19.319], [6.446, 6.116, 23.06], [7.563, 0.868, 23.34], [6.291, 7.752, 17.291], [3.725, 6.113, 22.864], [10.376, 0.825, 20.914], [2.528, 6.119, 19.293], [8.98, 9.616, 22.863], [7.563, 4.367, 23.346], [8.934, 7.868, 24.821], [3.68, 0.869, 24.815], [2.314, 7.865, 23.342], [6.121, 0.864, 24.865], [1.388, 4.277, 19.474], [5.131, 7.953, 20.784], [10.392, 4.417, 20.896], [9.088, 9.62, 20.759], [7.81, 6.11, 19.269], [8.928, 0.87, 24.816], [9.869, 8.633, 14.2], [1.332, 7.735, 19.464], [10.228, 6.116, 24.449], [0.073, 9.58, 19.158], [2.314, 4.367, 23.346], [4.979, 9.614, 24.444], [6.445, 2.618, 23.058], [1.2, 9.617, 23.062], [6.548, 4.374, 19.648], [5.129, 0.846, 20.912], [6.125, 4.363, 24.876], [9.47, 9.605, 16.795], [8.973, 2.621, 22.864], [4.977, 6.115, 24.452], [2.311, 0.868, 23.344], [3.724, 2.624, 22.865], [9.182, 6.089, 20.735], [7.566, 7.866, 23.345], [4.058, 2.62, 20.752], [1.195, 6.116, 23.055], [7.893, 0.873, 21.172], [2.637, 4.386, 21.185], [7.845, 7.822, 21.211], [9.258, 2.608, 20.758], [8.932, 4.374, 24.822], [3.727, 9.614, 22.859], [1.194, 2.617, 23.054], [2.578, 0.782, 21.173], [5.324, 5.996, 19.197], [5.15, 4.38, 21.126], [10.366, 7.773, 20.83], [1.313, 1.03, 19.484], [9.173, 4.408, 17.247], [10.227, 9.615, 24.451], [3.989, 6.102, 20.729], [0.876, 7.864, 24.872], [0.87, 0.868, 24.873], [4.976, 2.616, 24.45], [5.392, 2.75, 19.203], [0.875, 4.364, 24.872], [7.848, 4.408, 21.249], [3.684, 7.867, 24.814], [4.044, 9.688, 20.849], [10.225, 2.617, 24.448], [6.613, 7.751, 19.373], [7.053, 1.083, 17.425], [6.673, 1.034, 19.218], [6.45, 9.615, 23.052], [8.974, 6.118, 22.863], [1.188, 4.555, 17.42], [10.223, 3.381, 13.754], [6.324, 10.081, 13.251], [9.025, 1.83, 16.565], [7.43, 8.159, 14.418], [4.69, 7.07, 15.352], [1.221, 8.446, 17.439], [10.432, 6.471, 16.352], [0.117, 2.606, 19.167], [10.339, 5.346, 17.31], [7.686, 9.54, 19.341], [3.924, 8.659, 17.03], [0.408, 9.526, 12.227], [5.244, 8.083, 16.267], [7.932, 0.174, 14.953], [0.918, 0.531, 17.455], [0.437, 9.688, 13.772], [6.959, 9.657, 14.584], [3.912, 9.972, 17.935], [10.462, 6.057, 18.873], [0.237, 9.64, 17.527], [2.376, 7.943, 11.705], [3.729, 0.735, 17.248], [0.002, 0.713, 13.92], [2.097, 7.039, 15.377]]}, "structure_after_r2SCAN": {"cell_angstrom": [10.5, 10.5, 30.0], "elements": "Si Si O O Si O O Si O Si Si Si O O O O Si Si O O O O Si O O O O O Si O Si O O O O O Si O Si O Si O O O O O O O O O Si O Si Si Si Si O Si O O O O O Si Si O O O O O O Si O O O O O O Hf O O O O O Hf O O Hf O Hf O O Hf O O O Hf Hf O Hf Hf O O Hf O O O O Hf Hf O Hf Hf Hf O O O O Hf O O O O O O O Hf O Hf Hf O O Hf O O O O Hf Hf Hf O Hf O O O O O Sr O O O O O P O O O P O O P P P O P O O O Sr", "tags": "1001111011100101110100101010010110101001110001111110100011100001001110101122122121122222211111211212222112122221212111122211111121222121212111221111111111111111111111111", "positions_angstrom": [[8.707, 7.554, 13.835], [10.06, 7.42, 6.223], [2.42, 7.739, 7.361], [3.755, 7.875, 9.582], [0.36, 2.155, 13.039], [0.272, 3.225, 9.311], [4.21, 3.236, 11.921], [6.4, 3.985, 6.769], [6.405, 0.355, 10.906], [3.204, 1.898, 11.802], [10.354, 5.151, 13.535], [7.18, 6.887, 5.917], [9.618, 8.591, 7.275], [4.152, 0.67, 12.259], [2.889, 2.609, 8.286], [1.067, 9.615, 9.929], [9.569, 2.502, 10.181], [7.561, 4.673, 9.6], [6.654, 5.325, 5.827], [9.89, 5.272, 11.948], [2.307, 5.9, 5.566], [6.117, 7.909, 5.186], [4.71, 4.61, 11.145], [0.992, 3.598, 6.76], [3.789, 4.432, 9.889], [8.722, 7.001, 5.357], [0.004, 7.444, 10.636], [6.251, 1.048, 8.333], [8.091, 9.01, 7.64], [2.79, 9.674, 19.487], [3.432, 8.661, 8.212], [2.487, 1.303, 10.415], [1.971, 2.164, 12.824], [0.709, 1.144, 8.207], [8.43, 3.593, 10.382], [4.889, 4.062, 7.339], [9.27, 6.536, 11.156], [2.571, 5.163, 8.04], [4.986, 8.916, 5.811], [6.194, 4.64, 10.495], [1.78, 0.365, 9.237], [1.238, 5.777, 13.883], [0.806, 8.001, 5.319], [0.138, 6.085, 6.984], [6.625, 2.439, 6.188], [5.148, 9.83, 19.291], [8.663, 1.271, 9.585], [8.472, 7.503, 12.223], [9.122, 6.06, 14.263], [8.326, 6.087, 9.904], [3.884, 7.609, 11.174], [2.778, 10.134, 8.204], [1.012, 8.574, 11.141], [1.266, 2.675, 8.094], [3.678, 4.028, 8.406], [6.469, 0.862, 6.708], [4.359, 6.122, 11.676], [5.417, 10.205, 12.028], [5.673, 9.391, 15.781], [7.447, 4.266, 7.969], [7.717, 10.283, 6.652], [4.834, 8.659, 7.417], [3.55, 8.438, 5.124], [7.258, 0.459, 9.526], [1.484, 5.181, 6.814], [7.299, 7.582, 7.402], [10.157, 1.984, 11.595], [7.735, 9.453, 9.141], [1.614, 9.421, 14.628], [5.354, 0.035, 5.784], [4.961, 8.698, 11.693], [2.321, 7.546, 5.747], [2.576, 8.0, 21.566], [2.62, 2.648, 19.782], [3.703, 4.411, 25.279], [6.148, 7.906, 25.327], [7.91, 2.785, 19.779], [6.468, 6.154, 23.515], [7.585, 0.906, 23.795], [6.272, 7.851, 17.693], [3.747, 6.15, 23.319], [10.382, 0.826, 21.341], [2.522, 6.16, 19.743], [9.002, 9.653, 23.318], [7.585, 4.405, 23.801], [8.956, 7.906, 25.276], [3.702, 0.906, 25.27], [2.336, 7.903, 23.797], [6.143, 0.901, 25.32], [1.392, 4.307, 19.925], [5.14, 7.995, 21.235], [10.399, 4.474, 21.339], [9.085, 9.647, 21.202], [7.806, 6.143, 19.708], [8.949, 0.908, 25.271], [9.752, 8.775, 14.241], [1.321, 7.771, 19.868], [10.25, 6.153, 24.904], [0.008, 9.589, 19.525], [2.336, 4.405, 23.801], [5.001, 9.651, 24.898], [6.467, 2.656, 23.513], [1.222, 9.654, 23.517], [6.546, 4.41, 20.102], [5.13, 0.873, 21.365], [6.147, 4.401, 25.33], [9.516, 9.673, 17.089], [8.995, 2.659, 23.319], [4.998, 6.152, 24.906], [2.333, 0.906, 23.799], [3.746, 2.662, 23.32], [9.184, 6.13, 21.177], [7.588, 7.903, 23.8], [4.064, 2.654, 21.206], [1.217, 6.153, 23.51], [7.906, 0.913, 21.623], [2.647, 4.426, 21.634], [7.848, 7.847, 21.652], [9.261, 2.639, 21.21], [8.954, 4.411, 25.276], [3.749, 9.651, 23.314], [1.216, 2.654, 23.509], [2.577, 0.808, 21.615], [5.315, 6.042, 19.646], [5.157, 4.422, 21.573], [10.375, 7.811, 21.252], [1.316, 1.061, 19.918], [9.21, 4.369, 17.668], [10.248, 9.653, 24.906], [3.983, 6.15, 21.178], [0.898, 7.901, 25.326], [0.892, 0.906, 25.328], [4.998, 2.654, 24.906], [5.388, 2.783, 19.661], [0.896, 4.402, 25.327], [7.858, 4.445, 21.696], [3.705, 7.904, 25.269], [4.032, 9.719, 21.296], [10.247, 2.654, 24.904], [6.605, 7.784, 19.814], [7.038, 1.077, 17.865], [6.672, 1.075, 19.666], [6.472, 9.652, 23.507], [8.995, 6.156, 23.318], [1.22, 4.555, 17.872], [10.296, 3.477, 13.801], [6.182, 10.092, 13.445], [8.944, 1.767, 16.877], [7.355, 8.17, 14.529], [4.641, 7.05, 15.821], [1.204, 8.477, 17.817], [10.458, 6.384, 16.681], [0.127, 2.64, 19.648], [10.364, 5.322, 17.715], [7.667, 9.574, 19.804], [3.928, 8.76, 17.405], [0.471, 9.564, 12.319], [5.218, 8.116, 16.659], [7.818, 0.171, 15.168], [0.913, 0.573, 17.888], [0.403, 9.75, 13.859], [6.857, 9.65, 14.768], [3.908, 10.027, 18.373], [10.454, 6.1, 19.257], [0.233, 9.681, 17.912], [2.393, 7.959, 11.71], [3.714, 0.811, 17.73], [-0.013, 0.781, 13.961], [2.026, 7.103, 15.666]]}, "run_times": ["melt and quench of 2 cells with the learned potential PET-MAD, 64 runs (169 atoms): 3,320 to 8,867 s each on 4 vCPUs (AMD EPYC).", "r²SCAN relaxation, 127 runs (169 atoms): 142 to 1,340 s each on 16 vCPUs (AMD EPYC, Intel Xeon).", "HSE06 single point, 4 runs (169 atoms): 420 to 1,516 s each on 16 vCPUs (AMD EPYC, Intel Xeon)."]}